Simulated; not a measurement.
{"formula": "Ti8CN7", "space_group": "Fm-3m", "property": "vacancy", "of": {"defect": "N vacancy", "site": ["N", "4b", 0.5, 0.5, 0.5], "charge": 0}, "method": {"name": "r²SCAN supercell, relaxed in a fixed cell", "program": "dft", "known_error": "In 25 pure metals the vacancy's energy was 0.3 eV from the measured one on average and up to 1.1 eV off; no alloy or metallic compound was checked, and of magnetic compounds only two oxides, whose O vacancies were 0.3 and 0.9 eV too high."}, "notes": ["It is in a supercell of 96 atoms that repeats every 10.4 Å.", "In the compound the chemical potential of N is at most its element's, and wherever it is lower, the vacancy costs less by as much.", "An element's sites are numbered in the order in which the structure lists them."], "structure": {"cell": {"a": 8.488}, "sites": [["Ti", "8c", 0.25, 0.25, 0.25], ["Ti", "24e", 0.2475, 0, 0], ["C", "4a", 0, 0, 0], ["N", "4b", 0.5, 0.5, 0.5], ["N", "24d", 0, 0.25, 0.25]], "relaxed_in": "r²SCAN", "starting_structure": "an ordered model of a disordered alloy, made by putting other elements into a structure from the Materials Project or the Crystallography Open Database and relaxing it with the learned potential PET-OMat"}, "values": {"formation_energy_with_its_atom_put_in_its_element_eV": 2.59, "the_same_with_no_atom_moved_eV": 2.87, "element_as": "N₂ molecules", "change_of_net_moment_muB": 0.0}, "ground_state": {"method": "r²SCAN", "program": "dft", "energy_above_hull_meV_per_atom": 1, "magnetic_order": "none"}, "notes_on_the_results": {"notes": ["Of the sites that DFT relaxed, the cheapest is N1.", "Relaxing moves the nearest atoms: 6 Ti by 0.06 Å outwards on average.", "A learned potential (PET-OMat) gave DFT its first guesses, and found no other low minimum by pushing the atoms around this vacancy. Also relaxed: N2, 0.48 eV higher (its largest move is Ti's 0.09 Å). That comparison is only on the relaxation's coarser k-points."]}, "run_times": {"this_property": ["The learned potential PET-OMat, relaxations of a supercell with a vacancy (95 atoms, 2 defect positions): 37 s on 16 vCPUs (AMD EPYC).", "r²SCAN relaxation in a fixed cell, 3 runs (3×3×3 k-mesh): from 47 s (95 atoms, 5 steps) to 62 s (96 atoms, 5 steps) on 16 vCPUs (AMD EPYC), summing to 2.7 min.", "r²SCAN single point, 7 runs (95 atoms): from 36 s (3×3×3 k-mesh) to 2.8 min (180 k-points) on 16 vCPUs (AMD EPYC), summing to 8.1 min.", "r²SCAN single point, 2 runs (16 atoms): 16 s (162 k-points) and 64 s (1,080 k-points) on 4 vCPUs (AMD EPYC).", "Together these used 3.1 vCPU-hours.", "Its runs, timed or not, include those on the perfect crystal, but not any shared ones behind its element's energy."]}}